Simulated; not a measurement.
{"formula": "LaYAu2Si2", "space_group": "P-3m1", "property": "band gap", "method": {"name": "HSE06, without phonons or spin–orbit coupling", "program": "dft", "known_error": "In our tests HSE06 closed several narrow gaps, of up to 0.3 eV, and an optical one of 0.75 eV. A zero can also be false where the real crystal has a lower symmetry."}, "structure": {"cell": {"a": 4.315, "c": 8.172}, "sites": [["La", "1a", 0, 0, 0], ["Y", "1b", 0, 0, 0.5], ["Au", "2d", "1/3", "2/3", 0.2715], ["Si", "2d", "1/3", "2/3", 0.7428]], "relaxed_in": "r²SCAN", "starting_structure": "a calculated one from the Open Quantum Materials Database"}, "values": {"band_gap_eV": 0.0, "band_gap_with_spin_orbit_eV": null}, "ground_state": {"method": "r²SCAN", "program": "dft", "energy_above_hull_meV_per_atom": 0, "band_gap_eV": 0.0, "band_gap_with_spin_orbit_eV": 0.0, "magnetic_order": "none"}, "notes_on_the_results": {"notes": ["HSE06 with spin–orbit coupling wasn't run, since so plain a metal would have no gap with it either.", "The remaining notes are on the crystal's structure and ground state.", "The crystal's relaxation began in space group P3m1 with 6 atoms in the primitive cell, and ended within 0.03 Å of the higher symmetry of space group P-3m1."]}, "run_times": {"this_property": ["HSE06 single point with band energies (6 atoms, 196 k-points, bands at 6 k-points): 43 s on 16 vCPUs (AMD EPYC)."]}}